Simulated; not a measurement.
{"formula": "Mn2CoPd", "space_group": "P4/mmm", "property": "magnetic ground state among collinear orders", "method": {"name": "r²SCAN", "program": "dft", "known_error": "On metals of V to Ni other than oxides and halides in our tests, it told rightly whether a magnet has a net moment or is an antiferromagnet in 82 of 96, made strong magnets' net moments 14% too large on average, and gave moments to 13 of 22 that have no magnetic order. Its competing phases and elements may have used any of our builds. Put on one zero, their energies agreed within 0.13 meV per atom in nine of ten, but about one magnetic run in fifty ended in another state."}, "notes": ["The moments are spins alone, and a site's is that within a sphere whose radius is about 0.4 of its atom's shortest bond.", "The polarisation is averaged over about 0.1 eV.", "Moments that are too large can reverse the polarisation's sign, as they do in iron.", "r²SCAN puts the magnetic metals Cr, Fe and Co too low in energy beside many of their compounds, so one that has been made can seem unstable, most of all where that element is among its competing phases.", "In our tests r²SCAN made most magnetic metals' net moments too large, a few by over half. A weak moment can be several times too large, and even a large one may not be real.", "r²SCAN's large moments on Mn made several metals' volumes over 5% too large in our tests."], "caution": "Some of these results are doubtful; see the notes after them.", "structure": {"cell": {"a": 2.957, "c": 6.12}, "sites": [["Mn", "2g", 0, 0, 0.2261], ["Co", "1c", 0.5, 0.5, 0], ["Pd", "1d", 0.5, 0.5, 0.5]], "relaxed_in": "r²SCAN", "starting_structure": "a calculated one from the Alexandria database"}, "values": {"magnetic_order": "ferromagnetic", "kind_of_order_is_decided_in_this_method": true, "net_moment_μB_per_formula_unit": 9.25, "magnetisation_T": 2.01, "site_moments_μB": {"Mn": 3.66, "Co": 1.58, "Pd": 0.35}, "spin_polarisation_at_fermi_level_percent": 23, "list_of_orders": [{"order": "parallel spins", "energy_meV_per_magnetic_atom": 0}, {"order": "spins opposed in none of the Co–Mn pairs at 2.51 Å, none of the Mn–Mn pairs at 2.95 Å and all at 3.36 Å", "energy_meV_per_magnetic_atom": 27}, {"order": "spins opposed in half of the Co–Mn pairs at 2.51 Å, half of the Mn–Mn pairs at 2.95 Å and none at 3.36 Å", "energy_meV_per_magnetic_atom": 160}]}, "ground_state": {"method": "r²SCAN", "program": "dft", "energy_above_hull_meV_per_atom": 61}, "notes_on_the_results": {"notes": ["By their coarse meshes of k-points, the list's energies can be several meV off.", "This is the lowest state found from 15 collinear starts. The list's distances and energies, per Mn or Co atom, are from rougher runs with fewer k-points, on the structure relaxed from parallel spins. With the two compared states relaxed and with the full k-points, the best other state lies 27 meV per Mn or Co atom higher. The list leaves out further states, from +163 up."]}}